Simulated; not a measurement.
{"property": "capture of carriers at a defect's level", "host": "bixbyite In₂O₃", "formula": "In2O3", "space_group": "Ia-3", "defect": "N on a site of O next to Ti on a site of In", "symbol": "N_O–Ti_In", "level": "(+3/+2)", "lies_on": "site 2 of In's 2 kinds (6 O at a mean 2.19 Å in the crystal)", "series": ["Capture at the levels of N_O–Ti_In in bixbyite In₂O₃", "Capture at the (+3/+2) level of N_O in bixbyite In₂O₃, alone and with a neighbouring defect", "Capture at the (+3/+2) level of Ti_In in bixbyite In₂O₃, alone and with a neighbouring defect"], "method": "Every value is calculated by DFT, and not measured, in our plane-wave PAW DFT code. Each is under its method's name: the screened hybrid HSE06; DD-r²SCAN, which is r²SCAN with a share of 1/ε∞ = 0.232 of unscreened exact exchange; the middle-range hybrid HISS; or plain r²SCAN, whose gap is too narrow. The cell has 160 sites, on r²SCAN's lattice, with one mean-value k-point and smooth cutoffs centred on 510 eV (HSE06 and HISS) and 540 eV (DD-r²SCAN and r²SCAN). Each charge's start came from a search of many sites, shapes and spins in r²SCAN and HSE06, on an earlier build. HSE06 relaxed those starts. To find two states that a downhill path joins, one charge's structure is then given the other charge and relaxed. Each method relaxed both states at those spins, and followed each along the line through the minima, with closed shells kept unpolarised. Lower electronic states were searched for at both minima's structures, and not at the other points. The points take a looser SCF tolerance than the default, which moved a test's energy by under 0.2 meV. Where the carrier leaves its orbital on the defect, the difference of the two curves is extended as a straight line. Levels have Kumagai and Oba's correction (Phys. Rev. B 89, 195205), and count from that method's own band edges. The ions beyond the cell are added, as a second vibration that a point charge displaces, to the relaxation energies, Huang–Rhys factors, light, barriers and cross-sections. Cross-sections follow Alkauskas, Yan and Van de Walle (Phys. Rev. B 90, 075202), on each method's anharmonic curves. All take HSE06's electron–phonon coupling with the bands within 26 meV of the edge, uncorrected for the cell's charge, and a point charge's Sommerfeld factor at HSE06's harmonic mean mass. That analysis is by our own code. There is no spin–orbit coupling, dispersion term, vibrational entropy or narrowing of the gap by vibrations.", "lab_check": {"result": "This kind missed most of the marks that were set before it was compared with measurements. Only its levels passed. The figures are HSE06's, mostly for Si, Ge and GaN, and no gate oxide or silicon nitride was checked.", "levels": "Passed in HSE06 and DD-r²SCAN, and missed in the other two. 55 of 57 were found, and missed by 0.13 eV on average (10% of the gap), and by up to 0.67. DD-r²SCAN's missed by 0.13, HISS's by 0.18 and r²SCAN's by 0.28. Differences within a host missed by 0.14 eV, which is 90% of their mean size, though those over 0.2 eV had the right sign in 93% of pairs. The only three in oxides (Ga₂O₃ and ZnO) were all about 0.4 eV too shallow (34 to 71% of their depth). HSE06's gaps of GaN and AlN are 8% too narrow, and the other hybrids' 5 to 16% too wide. Oxides' gaps may be further off.", "relaxation_energies": "Missed. 20 were too large by 0.17 eV on average (53% of the measured mean), as an offset and not a factor, and the other hybrids' were larger still. In GaN about 0.07 eV of that comes from how the measured ones are defined. Changes within a host were good to 28%, and those over 0.1 eV had the right sign in 96% of pairs. Ten phonon energies were 37% too low, largely as they leave out the ions beyond the cell.", "light": "Missed. All 16 energies were too low, by 0.45 eV on average (17%; DD-r²SCAN's missed by 12% and HISS's by 11%) and by up to 1.3 in ZnO, though changes over 0.2 eV within a host all had the right sign. Ten widths in GaN were within 11% on average, but their order was unreliable.", "cross_sections": "Missed badly. 30 of 44 got a value. The 16 that release under three times their relaxation energy were off by a median factor of 10, and by up to 10⁵. The other 14 were off by a median factor of about 6,000, and by up to 10¹⁰ or more, nearly all too low, as were all 7 at attractive centres.", "barriers": "Missed. The cross-sections' own had a value for only 11, which missed by 0.02 eV on average, or as much as their size. Of the 16 classical barriers on the curves, 8 were under 0.1 eV, and the rest were 0.12 to 2.3 eV. So a high barrier or a small cross-section here doesn't show that the real capture is slow."}, "known_error": "A random sample, of 69 levels of 25 defects, was repeated in HSE06 in a cell about twice as large, at one k-point. In gaps over 2 eV the levels moved by 0.3% of the gap on average, the relaxation energies by 1.5% of their mean and the barriers by 5% of theirs. In narrower gaps those were 1.3%, 7% and 27%, the last mostly in a few cases. Cross-sections typically moved under twofold, but at worst by over 10⁵ (in Ge). By the later, fuller set of those repeats, about one in nine distances between the minima, and one in seven Huang–Rhys factors, moved by 10% or more. Searching 26 crossings in all coordinates changed their barriers by about 20% of their mean, and lowered 5 by over 0.1 eV. In a small cell, VASP's HSE06 repeated 172 sums of the two relaxation energies to 0.3% of their mean in the wider gaps, and to 0.5% in the narrower. In one more it ended in another electronic state, and was 55% higher. A barrier that rests on an extended curve is rough. Searching 61 defects again, with three times the random moves, found a lower state at 7 of their 183 stable charges (4%).", "definitions": "Q is the mass-weighted distance along the straight line from the higher charge's minimum (x = 0) to the lower's (x = 1). A charge's relaxation energy is its energy at the other's structure above its own minimum. Its phonon energy is from the cell's curvature along Q about that minimum, and its Huang–Rhys factor counts the phonons in its relaxation. A barrier on the curves is the least classical energy at which the two states meet, with the carrier at its band's edge. Tunnelling or a crossing off the line can make a real activation energy far lower, and a repulsive centre's field adds to it. Marcus's is (released − λ)²/4λ, for the mean relaxation energy λ, where the two are within twofold. A capture is inverted if it releases more than the final charge's relaxation energy. Light's energies are vertical ones, between the level and that band's edge. They're given where they lie in the gap and both charges keep the carrier on the defect, and don't show that it glows. A width is at half height, for a Gaussian. It takes one vibration along the line for all those in the cell, and so is narrower than they would give wherever soft and stiff ones both take part. A cross-section is for direct capture by many phonons alone, into one final structure, and is the coefficient over √(3kT/m), with the density-of-states mass. It leaves out capture through excited or hydrogen-like states, other vibrations, Auger capture and light, so a real one can be far larger. The carrier is taken to be in its band, though many oxides trap holes by themselves. A host's atom between the sites, with an empty site beside it, has sometimes just swung aside by about 1 Å, with its bonds whole. A small v is a vacancy.", "notes_with_values_in_HSE06_unless_they_name_another_method": ["In this host HSE06 traps a hole with no defect, about 0.12 eV from its band's edge. So a defect binds one only by as much as its level is deeper than that."], "band_gap_eV": {"HSE06": 2.6, "DD-r²SCAN": 3.52, "HISS": 3.55, "r²SCAN": 1.67}, "level_above_valence_band_eV": {"HSE06": 1.11, "DD-r²SCAN": 1.62, "HISS": 1.67, "r²SCAN": 0.31}, "distance_between_the_minima_u½Å": {"HSE06": 3.11, "DD-r²SCAN": 3.14, "HISS": 3.3, "r²SCAN": 2.84}, "longest_move_of_an_atom_Å": {"HSE06": 0.16, "DD-r²SCAN": 0.16, "HISS": 0.18, "r²SCAN": 0.14}, "part_of_each_relaxation_energy_from_ions_beyond_the_cell_eV": 0.22, "states": [{"charge": 3, "net_spin_μB": 1, "structure_in_HSE06": "One N lies 0.78 Å from a 4-fold site of O, with 1 O at 1.33 Å, 1 Ti at 1.97 Å and 1 In at 2.52 Å. One Ti lies 0.32 Å from a 6-fold site of In, with 5 O at 1.94 to 2.00 Å and 1 N at 1.97 Å. Those two atoms are 1.97 Å apart. Of the host's other atoms, these have drawn apart: In–O from 2.23 to 3.11 Å.", "relaxation_is_a_rough_one_from_an_extended_curve_in": "r²SCAN", "relaxation_energy_eV": {"HSE06": 1.18, "DD-r²SCAN": 1.26, "HISS": 1.34, "r²SCAN": 0.98}, "phonon_energy_meV": {"HSE06": 30, "DD-r²SCAN": 31, "HISS": 30, "r²SCAN": 30}, "Huang_Rhys_factor": {"HSE06": 35.0, "DD-r²SCAN": 37.0, "HISS": 40.0, "r²SCAN": 28.0}}, {"charge": 2, "net_spin_μB": 0, "structure_in_HSE06": "One N lies 0.70 Å from a 4-fold site of O, with 1 O at 1.48 Å, 1 Ti at 1.91 Å and 2 In at 2.37 Å. One Ti lies on a 6-fold site of In, with 1 N at 1.91 Å and 5 O at 1.96 to 2.06 Å. Those two atoms are 1.91 Å apart. Of the host's other atoms, these have drawn apart: In–O from 2.23 to 3.08 Å.", "relaxation_energy_eV": {"HSE06": 1.22, "DD-r²SCAN": 1.28, "HISS": 1.34, "r²SCAN": 1.09}, "phonon_energy_meV": {"HSE06": 30, "DD-r²SCAN": 31, "HISS": 30, "r²SCAN": 30}, "Huang_Rhys_factor": {"HSE06": 36.0, "DD-r²SCAN": 38.0, "HISS": 40.0, "r²SCAN": 32.0}}], "electron_capture": {"reaction": "N_O–Ti_In(+3) + e⁻ → N_O–Ti_In(+2)", "centre": "attractive", "energy_released_eV": {"HSE06": 1.5, "DD-r²SCAN": 1.9, "HISS": 1.88, "r²SCAN": 1.36}, "barrier_rests_on_an_extended_curve_in": "r²SCAN", "barrier_on_the_curves_eV": {"HSE06": 0.02, "DD-r²SCAN": 0.08, "HISS": 0.06, "r²SCAN": 0.02}, "Marcus's_barrier_eV": {"HSE06": 0.02, "DD-r²SCAN": 0.08, "HISS": 0.05, "r²SCAN": 0.03}, "emitted_light_eV": {"HSE06": 0.28, "DD-r²SCAN": 0.63, "HISS": 0.54, "r²SCAN": 0.27}, "absorbed_light_that_frees_the_carrier_eV": {"DD-r²SCAN": 3.16, "HISS": 3.22}, "direct_multiphonon_cross_section_at_300_K_cm²": {"HSE06": 1.1e-14, "DD-r²SCAN": 1.8e-15, "HISS": 3.8e-15, "r²SCAN": 9.7e-15}, "its_range_among_the_hybrids_in_decades": 0.8, "in_HSE06": {"coupling_eV_per_u½Å": 0.0081, "coupling_taken_at": "N_O–Ti_In(+2)", "Sommerfeld_factor_at_300_K": 22.0, "coefficient_at_300_K_cm³_per_s": 2.8e-07, "cross_section_cm²": {"150 K": 2e-14, "450 K": 7.5e-15}, "its_activation_energy_near_300_K_eV": -0.02}}, "hole_capture": {"reaction": "N_O–Ti_In(+2) + h⁺ → N_O–Ti_In(+3)", "centre": "repulsive", "energy_released_eV": {"HSE06": 1.11, "DD-r²SCAN": 1.62, "HISS": 1.67, "r²SCAN": 0.31}, "barrier_on_the_curves_eV": {"HSE06": 0.0, "DD-r²SCAN": 0.03, "HISS": 0.02}, "Marcus's_barrier_eV": {"HSE06": 0.0, "DD-r²SCAN": 0.02, "HISS": 0.02, "r²SCAN": 0.13}, "emitted_light_eV": {"DD-r²SCAN": 0.36, "HISS": 0.33}, "absorbed_light_that_frees_the_carrier_eV": {"HSE06": 2.33, "DD-r²SCAN": 2.89, "HISS": 3.01, "r²SCAN": 1.4}, "doubts_on_the_cross_section": "The coupling along the line is very weak, as it is where symmetry forbids it, so other vibrations, or a band just past the edge, may carry the capture. A point charge overstates the repulsion of so heavy or weakly screened a carrier.", "direct_multiphonon_cross_section_at_300_K_cm²": {"HSE06": "under 1e-24", "DD-r²SCAN": "under 1e-24", "HISS": "under 1e-24", "r²SCAN": "under 1e-24"}, "in_HSE06": {"coupling_eV_per_u½Å": 0.0037, "coupling_taken_at": "N_O–Ti_In(+3)", "Sommerfeld_factor_at_300_K": 2.3e-10}}, "agreement_between_methods": {"the_level_lies": {"in the gap's lower half": "HSE06, DD-r²SCAN, HISS and r²SCAN"}, "the_lower_barrier_on_the_curves_is": {"neither, within 0.05 eV or both too high": "HSE06 and HISS", "the hole's": "DD-r²SCAN", "the electron's": "r²SCAN"}, "the_electron's_capture_is": {"inverted": "HSE06, DD-r²SCAN, HISS and r²SCAN"}, "the_hole's_capture_is": {"not inverted": "HSE06 and r²SCAN", "inverted": "DD-r²SCAN and HISS"}, "range_of_λ_among_the_hybrids_as_percent_of_its_mean": 11}, "atoms_in_HSE06": {"orbital_that_takes_the_carrier": "By Löwdin's projections at x = 0.5 and one k-point, which can make like atoms differ, it has 50% on N1 (mostly p), 21% on O1 (mostly p) and 5% on Ti1 (mostly d), and 1% on the half of the atoms that is furthest from the defect.", "bonds_and_near_distances_that_change_most_Å_from_+3_to_+2": ["In2–N1 2.652 → 2.372", "In4–O1 2.689 → 2.492", "In1–N1 2.521 → 2.368", "O1–N1 1.332 → 1.475", "O1–In3 2.638 → 2.510", "In2–O6 2.138 → 2.221"], "columns": "atom | place at x = 0, in Å from the defect's middle | move to x = 1, in Å | moments at x = 0 and 1, in μB | Bader charges likewise", "nearest_atoms": ["N1 | -0.20 -0.26 0.93 | -0.11 -0.01 0.07 | 0.57 0.00 | -0.47 -0.86", "Ti1 | 0.20 0.26 -0.93 | -0.02 -0.02 0.15 | 0.01 0.00 | 2.31 2.31", "O1 | 0.70 0.72 0.94 | 0.01 0.08 0.10 | 0.28 0.00 | -0.77 -0.90", "O2 | 1.44 -1.17 -1.36 | 0.01 0.00 0.02 | 0.01 0.00 | -1.30 -1.31", "O3 | -0.99 1.73 -1.34 | -0.02 0.00 0.01 | 0.00 0.00 | -1.30 -1.31", "O4 | -1.18 -0.88 -1.72 | 0.01 -0.01 0.04 | 0.00 0.00 | -1.30 -1.31", "O5 | 1.63 1.46 -1.67 | -0.02 0.00 0.04 | 0.00 0.00 | -1.31 -1.31", "In1 | 0.27 -2.28 2.35 | 0.02 0.10 -0.09 | 0.03 0.00 | 1.96 1.94", "In2 | -2.39 0.03 2.40 | 0.11 -0.01 -0.10 | 0.03 0.00 | 1.95 1.95", "In3 | 2.88 0.55 2.41 | -0.06 0.02 -0.05 | 0.01 0.00 | 1.97 1.97", "In4 | 0.18 2.92 2.38 | -0.01 -0.07 -0.05 | 0.01 0.00 | 1.96 1.97", "O6 | -3.90 -0.83 3.65 | 0.04 0.02 -0.03 | 0.00 0.00 | -1.30 -1.31"]}, "curves_in_HSE06": {"columns": "x | Q in u½Å | the cell's energy in eV above its own minimum, of N_O–Ti_In(+3) | of N_O–Ti_In(+2). Brackets mark a point that the curve leaves out, as one charge's electrons are changing their state there or before it, and a dash one that wasn't obtained.", "points": ["-1.48 | -4.60 | 2.622 | –", "-1.11 | -3.45 | 1.417 | –", "-0.75 | -2.31 | 0.613 | (2.707)", "-0.37 | -1.16 | 0.148 | 1.841", "0.00 | 0.00 | 0.000 | 0.997", "0.25 | 0.78 | 0.064 | 0.565", "0.50 | 1.55 | 0.250 | 0.253", "0.75 | 2.33 | 0.552 | 0.064", "1.00 | 3.11 | 0.960 | 0.000", "1.37 | 4.26 | 1.708 | 0.147", "1.75 | 5.42 | (2.293) | 0.613", "2.11 | 6.56 | – | 1.419", "2.48 | 7.70 | – | 2.627"]}, "host_crystal": {"primitive_cell_Å": ["5.0785 5.0785 5.0785", "5.0785 -5.0785 -5.0785", "-5.0785 5.0785 -5.0785"], "supercell_matrix": [[-1, 1, 0], [-1, -1, -2], [-1, -2, -1]], "nearest_image_Å": 14.4, "means_over_directions_in_r²SCAN": {"optical_permittivity": 4.31, "static_permittivity": 10.5, "mean_longitudinal_optical_phonon_meV": 70}, "masses_of_one_band_and_valley_in_HSE06": {"electron": {"density_of_states": 0.22, "harmonic_mean": 0.22}, "hole": {"density_of_states": 5.0, "harmonic_mean": 4.4}}}, "run_times": ["HSE06 relaxation and search for lower electronic states in our DFT code, 3 runs (160 atoms): 23 to 34 s each on one H100.", "HSE06 in our DFT code: both charges' relaxations, the points of both curves, and the searches for lower electronic states (160 atoms): 224 s on one H100.", "HSE06 relaxation of the perfect supercell, and band edges in the primitive cell, in our DFT code (160 atoms): 18 s on one H200.", "HSE06 electron–phonon couplings with the band edges in our DFT code (160 atoms): 232 s on one H100.", "DD-r²SCAN in our DFT code: both charges' relaxations, the points of both curves, and the searches for lower electronic states (160 atoms): 290 s on one H100.", "DD-r²SCAN relaxation of the perfect supercell, and band edges in the primitive cell, in our DFT code (160 atoms): 17 s on one H100.", "HISS in our DFT code: both charges' relaxations, the points of both curves, and the searches for lower electronic states (160 atoms): 346 s on one H100.", "HISS relaxation of the perfect supercell, and band edges in the primitive cell, in our DFT code (160 atoms): 38 s on one H200.", "r²SCAN in our DFT code: both charges' relaxations, the points of both curves, and the searches for lower electronic states (160 atoms): 974 s on 32 vCPUs (Intel Xeon 6975P-C).", "r²SCAN relaxation of the perfect supercell, and band edges in the primitive cell, in our DFT code (160 atoms): 28 s on 32 vCPUs (AMD EPYC)."]}